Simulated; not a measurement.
{"formula": "WAl2", "space_group": "P6_422", "property": "Bader charges", "method": {"name": "r²SCAN, with Bader's analysis of the density", "program": "our DFT code", "known_error": "In our tests on over 100 crystals, our DFT code's and VASP's mean charges of an element differed by 0.01 e in the median, and by about 0.3 e at most, in perchlorates, where our DFT code's match a calculation with all the electrons."}, "notes": ["A Bader charge is not an oxidation state: in a salt it's usually smaller, and in an alloy it also counts how the atoms share the space.", "Our own script averages the atoms' charges, and gives any maximum of the density on a bond between two like atoms of a non-metal or metalloid to those atoms.", "Electrons between the atoms, as in an electride, count as an atom's unless the density has a maximum there.", "The values leave out spin–orbit coupling.", "The remaining notes are on the crystal's structure and ground state.", "A real form can lie above another if it is made at high pressure or temperature. DFT can also misrank two forms, as r²SCAN puts rutile above anatase, and hcp Co above bcc."], "structure": {"cell": {"a": 4.834, "c": 6.757}, "sites": [["W", "3c", 0.5, 0, 0], ["Al", "6i", 0.1685, 0.337, 0]], "relaxed_in": "r²SCAN", "starting_structure": "a calculated one from the Materials Project"}, "values": {"mean_charges_e": {"W": -2.77, "Al": 1.38}, "mean_basin_volumes_Å3": {"W": 29.2, "Al": 8.2}}, "ground_state": {"method": "r²SCAN", "program": "our DFT code", "energy_above_hull_meV_per_atom": 162, "magnetic_order": "none"}, "notes_on_the_results": {"notes": ["The remaining notes are on the crystal's structure and ground state.", "Another structure of this formula, one from Alexandria in space group Cmcm, lies 109 meV per atom below the crystal."]}, "run_times": {"this_property": ["Our DFT code, r²SCAN single point with Bader charges (9 atoms, 800 k-points): 57 s on 4 vCPUs (AMD EPYC)."]}}